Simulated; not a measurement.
{"formula": "Cs2LiAcCl6", "space_group": "Fm-3m", "property": "electric field gradients and quadrupole couplings", "method": {"name": "r²SCAN+rVV10", "program": "dft", "known_error": "In our tests on 74 crystals, 83 quadrupole couplings of various elements lay typically 10% from the measured ones, and within 25% four times in five, though small ones can be far off."}, "notes": ["The gradients are for atoms at rest. Vzz is the tensor's principal value of largest size. A coupling is the size of eQVzz/h, for the isotope's tabulated quadrupole moment Q (Stone, IAEA, INDC(NDS)-0833, 2021).", "The values leave out spin–orbit coupling.", "The remaining notes are on the crystal's structure and ground state.", "The gap of a halide in r²SCAN+rVV10 is typically 25 to 35% too narrow, by our tests."], "structure": {"cell": {"a": 10.767}, "sites": [["Cs", "8c", 0.25, 0.25, 0.25], ["Li", "4a", 0, 0, 0], ["Ac", "4b", 0.5, 0.5, 0.5], ["Cl", "24e", 0.2362, 0, 0]], "relaxed_in": "r²SCAN+rVV10", "starting_structure": "a guess, made by putting other elements into another crystal's structure, and relaxing or resizing it with learned potentials"}, "values": {"sites": {"Cs": {"Vzz_1e21_V_per_m2": 0.0}, "Li": {"Vzz_1e21_V_per_m2": 0.0}, "Ac": {"Vzz_1e21_V_per_m2": 0.0}, "Cl": {"Vzz_1e21_V_per_m2": 1.73, "asymmetry": 0.0, "Vzz_axis": "along ⟨100⟩ (along its bonds to Ac and Li)", "isotope": "35Cl", "quadrupole_coupling_size_MHz": 3.41, "highest_NQR_line_MHz": 1.7}}}, "ground_state": {"method": "r²SCAN+rVV10", "program": "dft", "energy_above_hull_meV_per_atom": 44, "magnetic_order": "none"}, "notes_on_the_results": {"notes": ["Among the atoms of Cl, Vzz lies along 3 different directions.", "By Löwdin's projections, Cl's p orbital along the axis of Vzz holds 1.81 electrons, and the two across it 1.83 each on average. These counts move charge from anions to cations, so they compare only between sites with like neighbours, and to about 0.03 electron. In our tests an imbalance of under 0.2 electron followed the gradient poorly."]}, "run_times": {"this_property": ["r²SCAN+rVV10 single point with electric field gradients (10 atoms, 5×5×5 k-mesh): 23 s on 4 vCPUs (Intel Xeon).", "r²SCAN+rVV10 single point (10 atoms, 5×5×5 k-mesh): 29 s on 4 vCPUs (Intel Xeon).", "Together these used 3.5 vCPU-minutes."]}}